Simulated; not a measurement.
{"formula": "Y3AsO7", "space_group": "Cmcm", "property": "Seebeck coefficient against doping and temperature", "of": {"carriers": "electrons"}, "method": {"name": "Boltzmann equation at a constant relaxation time, on HSE06's bands with spin–orbit coupling, as our own script fitted them to its levels and r²SCAN's", "program": "The DFT code and BoltzTraP2 26.3.1", "known_error": "In our only tests with gaps over 1 eV in r²SCAN, on three oxides and TiCoSb, whose gaps reach 2.2 eV, it fell short of all 14 measured coefficients, typically by a third."}, "notes": ["BoltzTraP2 interpolated the bands from 109 k-points that symmetry leaves distinct, and misses further points near the edges by about 2 meV.", "Each mass is that of one parabolic band with as many electrons and the same conductivity or Seebeck coefficient.", "The values without an axis are for grains of all orientations side by side.", "While one sign of carrier conducts, the coefficient depends on how the relaxation time changes with energy, and not on its length. The second set of values has scattering in proportion to the density of states, which in doped crystals missed measurements by more, nearly always falling short, and sometimes had the wrong sign.", "The highest power factor is sought among the dopings of 10¹⁷ to 10²¹ per cm³ that give the coefficient the carriers' own sign, and leave the Fermi level within 0.5 eV of the gap.", "Doping only moves the Fermi level in the static crystal's bands, which is crude at 10²¹ per cm³. Phonon drag and polarons are left out, and whether the crystal can be so doped or so heated isn't calculated.", "The remaining notes are on the crystal's structure and ground state.", "The gap in r²SCAN is typically 20 to 30% too narrow, by our tests."], "structure": {"cell": {"a": 7.271, "b": 10.278, "c": 7.287}, "sites": [["Y", "4a", 0, 0, 0], ["Y", "8g", 0.2334, 0.2683, 0.25], ["As", "4b", 0, 0.5, 0], ["O", "4c", 0, 0.1363, 0.25], ["O", "4c", 0, 0.4428, 0.25], ["O", "4c", 0, 0.8704, 0.25], ["O", "16h", 0.183, 0.3795, 0.5289]], "relaxed_in": "r²SCAN", "starting_structure": "a guess, made by putting other elements into another crystal's structure, and relaxing or resizing it with learned potentials"}, "values": {"net_doping_per_cm3": [1e+18, 1e+19, 1e+20, 1e+21], "seebeck_coefficient_microvolt_per_K": {"300 K": [-441, -248, -90, -26], "600 K": [-534, -337, -156, -48], "900 K": [-589, -392, -204, -68]}, "seebeck_coefficient_with_scattering_by_density_of_states_microvolt_per_K": {"300 K": [-389, -200, -58, -11], "600 K": [-480, -284, -110, -19], "900 K": [-532, -335, -150, -26]}, "seebeck_coefficient_by_axis_microvolt_per_K": {"a": {"300 K": [-442, -249, -90, -23], "600 K": [-534, -337, -156, -45], "900 K": [-589, -392, -203, -63]}, "b": {"300 K": [-442, -249, -90, -23], "600 K": [-534, -338, -156, -44], "900 K": [-589, -392, -203, -61]}, "c": {"300 K": [-440, -247, -90, -32], "600 K": [-533, -337, -155, -57], "900 K": [-590, -393, -205, -80]}}, "conductivity_over_relaxation_time_1e18_per_ohm_m_s": {"300 K": [0.041, 0.4, 3.8, 29], "600 K": [0.038, 0.38, 3.7, 29], "900 K": [0.036, 0.36, 3.5, 28]}, "conductivity_over_relaxation_time_by_axis_1e18_per_ohm_m_s": {"a": {"300 K": [0.044, 0.43, 4.1, 31], "600 K": [0.041, 0.41, 3.9, 30], "900 K": [0.039, 0.39, 3.7, 29]}, "b": {"300 K": [0.042, 0.41, 3.9, 30], "600 K": [0.039, 0.39, 3.8, 29], "900 K": [0.037, 0.37, 3.6, 28]}, "c": {"300 K": [0.037, 0.37, 3.5, 27], "600 K": [0.035, 0.34, 3.3, 27], "900 K": [0.033, 0.32, 3.1, 26]}}, "fermi_level_above_the_conduction_band_bottom_eV": {"300 K": [-0.07, 0.0, 0.11, 0.45], "600 K": [-0.19, -0.07, 0.09, 0.44], "900 K": [-0.34, -0.16, 0.05, 0.42]}, "conductivity_mass_in_electron_masses": {"300 K": [0.69, 0.7, 0.74, 0.97], "600 K": [0.73, 0.74, 0.77, 0.99], "900 K": [0.78, 0.78, 0.81, 1.0]}, "seebeck_mass_in_electron_masses": {"300 K": [0.67, 0.67, 0.69, 0.85], "600 K": [0.68, 0.68, 0.7, 0.81], "900 K": [0.7, 0.7, 0.71, 0.77]}, "highest_power_factor_over_relaxation_time_1e10_W_per_m_K2_s": {"300 K": 3.3, "600 K": 9.0, "900 K": 16}, "doping_at_that_power_factor_per_cm3": {"300 K": 5e+19, "600 K": 1e+20, "900 K": 3e+20}, "seebeck_coefficient_at_that_power_factor_microvolt_per_K": {"300 K": -130, "600 K": -136, "900 K": -137}, "gap_of_these_bands_eV": 4.6}, "ground_state": {"method": "r²SCAN", "program": "dft", "energy_above_hull_meV_per_atom": 33, "magnetic_order": "none"}, "notes_on_the_results": {"notes": ["The bands are r²SCAN's, corrected by a fit to HSE06's own levels at 38 k-points. Near the edges the fit misses a point that is left out of it by about 5 meV, on average.", "The bands have a gap of 4.60 eV, against a gap of 3.51 eV in r²SCAN with spin–orbit coupling.", "Within 0.3 eV of their bottom, the conduction bands have minima at Γ (one valley)."]}, "run_times": {"this_property": ["r²SCAN+SOC single point with band energies, 6 runs (22 atoms, 48 k-points): from 7 s (bands at 4 k-points) to 39 s (bands at 47 k-points) on 16 vCPUs, summing to 2.2 min.", "Gaussian-process model of a hybrid's correction to the bands, 3 runs: 1 to 2 s each on 4 vCPUs (AMD EPYC), summing to 4 s.", "HSE06+SOC single point with band energies, 5 runs (22 atoms, 3×3×3 k-mesh, bands at 6 k-points, light settings): 2.2 to 2.8 min each on 32 vCPUs (Intel Xeon), summing to 12 min.", "BoltzTraP2, band interpolation and Boltzmann transport (22 atoms, 13 bands, 109 irreducible k-points): 3 s on 4 vCPUs (AMD EPYC).", "BoltzTraP2, band interpolation and search for valleys (22 atoms, 13 bands, 109 irreducible k-points): 2 s on 4 vCPUs (AMD EPYC).", "Together these used 6.7 vCPU-hours."]}}